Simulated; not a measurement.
{"formula": "C12H18NiO4", "space_group": "P-1", "property": "band gap under pressure", "method": {"name": "r²SCAN+rVV10, from cells of slightly less and more volume with the shape and atoms relaxed, at 0 K", "program": "dft", "known_error": "In our tests of r²SCAN on nine mostly stiff crystals without moments, the gap's dE/d ln V was on average 1.0 eV from the measured one and its dE/dP 7 meV per GPa, though a soft crystal's error per GPa can be many times that."}, "notes": ["Its molecules, chains or layers are only weakly bound to one another, so the modulus, and any slope per GPa, is rough."], "caution": "Some of these results are doubtful; see the notes after them.", "structure": {"cell": {"a": 4.998, "b": 7.856, "c": 8.505, "alpha": 111.83, "beta": 91.84, "gamma": 107.03}, "sites": [["Ni", "1a", 0, 0, 0], ["H", "2i", 0.0742, 0.7908, 0.5711], ["H", "2i", 0.0769, 0.599, 0.7074], ["H", "2i", 0.2014, 0.5549, 0.0988], ["H", "2i", 0.1059, 0.0318, 0.6971], ["H", "2i", 0.2892, 0.9801, 0.5222], ["H", "2i", 0.2637, 0.5489, 0.5316], ["H", "2i", 0.3397, 0.4879, 0.7055], ["H", "2i", 0.4008, 0.7055, 0.3073], ["H", "2i", 0.427, 0.3282, 0.874], ["C", "2i", 0.2239, 0.9379, 0.6278], ["C", "2i", 0.2828, 0.5939, 0.6705], ["C", "2i", 0.3316, 0.861, 0.1585], ["C", "2i", 0.3763, 0.6868, 0.1731], ["C", "2i", 0.4723, 0.9541, 0.7446], ["C", "2i", 0.4971, 0.2099, 0.2375], ["O", "2i", 0.1134, 0.824, 0.0528], ["O", "2i", 0.2924, 0.21, 0.143]], "relaxed_in": "r²SCAN+rVV10", "starting_structure": "a measured one from the Crystallography Open Database"}, "values": {"gap_slope_with_pressure_meV_per_GPa": -37.5, "gap_slope_with_log_volume_eV": 0.44, "least_direct_gap_slope_with_log_volume_eV": 0.39, "hydrostatic_bulk_modulus_GPa": 11.6}, "ground_state": {"method": "r²SCAN+rVV10", "program": "dft", "energy_above_hull_meV_per_atom": 131, "band_gap_eV": 1.93, "magnetic_order": "none"}, "notes_on_the_results": {"notes": ["With 2% less and more volume (steps of 0.02 in ln V), and the shape and atoms relaxed, the pressure changes by +0.25 and −0.21 GPa, which is a bulk modulus of 11.6 GPa. Each 1% of volume changes a by 0.21%, b by 0.38% and c by 0.33%, and the angles too.", "The r²SCAN+rVV10 gap changes by −8 meV when squeezed and by +9 meV when stretched, so dE/d ln V is 0.44 eV and dE/dP is −37.5 meV per GPa.", "The least direct gap changes by −8 meV when squeezed and by +8 meV when stretched, so its dE/d ln V is 0.39 eV and its dE/dP is −33.7 meV per GPa.", "A slope of under 1 eV in the volume is within the method's error, so even its sign is unsure.", "The remaining notes are on the crystal's structure and ground state.", "Its volume ends 9% smaller and its cell's c ends 6% shorter than in the measured structure from which it began. The calculation leaves out thermal and zero-point expansion.", "In our tests on crystals of molecules, so narrow a gap in r²SCAN+rVV10 was typically 40 to 50% narrower than HSE06's."]}, "run_times": {"this_property": ["r²SCAN+rVV10 relaxation in a fixed cell, 11 runs (35 atoms, 160 k-points): from 15 s (1 step) to 1.8 min (9 steps) on 16 vCPUs, summing to 9.6 min.", "r²SCAN+rVV10 single point with band energies, 3 runs (35 atoms, 36 k-points, bands at 84 k-points): 11 to 15 s each on 16 vCPUs (Intel Xeon), summing to 40 s.", "Together these used 2.7 vCPU-hours."]}}